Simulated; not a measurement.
{"formula": "Li2Pb3ZrSe6", "space_group": "C2/m", "property": "electric field gradients and quadrupole couplings", "method": {"name": "r²SCAN+rVV10", "program": "dft", "known_error": "In our tests on 74 crystals, 83 quadrupole couplings of various elements lay typically 10% from the measured ones, and within 25% four times in five, though small ones can be far off."}, "notes": ["The gradients are for atoms at rest. Vzz is the tensor's principal value of largest size. A coupling is the size of eQVzz/h, for the isotope's tabulated quadrupole moment Q (Stone, IAEA, INDC(NDS)-0833, 2021). A site's number counts its element's sites in the structure's order.", "Spin–orbit coupling is left out, which can move the gradients at and beside Pb. In our tests it moved some heavy elements' by next to nothing, and Bi's in Bi₂Se₃ by over half.", "We haven't compared a gradient at Pb1 and Pb2 with measurement, so the known error doesn't cover it.", "The remaining notes are on the crystal's structure and ground state.", "Without spin–orbit coupling, the gap in r²SCAN+rVV10 of a compound of Pb, Bi or Po can be far wider than the real one, as it is in PbTe and Bi₂Te₃.", "With spin–orbit coupling a gap in r²SCAN+rVV10 is usually too narrow, so it needn't be nearer the real one than the gap without."], "structure": {"cell": {"a": 7.101, "b": 12.276, "c": 7.224, "beta": 108.5}, "sites": [["Li", "4g", 0, 0.1728, 0], ["Pb", "2c", 0, 0, 0.5], ["Pb", "4h", 0, 0.3338, 0.5], ["Zr", "2b", 0, 0.5, 0], ["Se", "4i", 0.2583, 0, 0.229], ["Se", "8j", 0.2334, 0.3416, 0.2151]], "relaxed_in": "r²SCAN+rVV10", "starting_structure": "a calculated one from the Alexandria database"}, "values": {"sites": {"Li": {"Vzz_1e21_V_per_m2": -0.022, "asymmetry": 0.42, "Vzz_axis": "at 77° to its shortest bond (to Se)", "isotope": "7Li", "quadrupole_coupling_size_MHz": 0.021, "highest_NQR_line_MHz": 0.011}, "Pb1": {"Vzz_1e21_V_per_m2": 16.5, "asymmetry": 0.01}, "Pb2": {"Vzz_1e21_V_per_m2": -5.03, "asymmetry": 0.34}, "Zr": {"Vzz_1e21_V_per_m2": 2.64, "asymmetry": 0.35, "isotope": "91Zr", "quadrupole_coupling_size_MHz": 11.2, "highest_NQR_line_MHz": 3.29}, "Se1": {"Vzz_1e21_V_per_m2": 4.12, "asymmetry": 0.01}, "Se2": {"Vzz_1e21_V_per_m2": 3.38, "asymmetry": 0.33}}}, "ground_state": {"method": "r²SCAN+rVV10", "program": "dft", "energy_above_hull_meV_per_atom": 45, "magnetic_order": "none"}, "run_times": {"this_property": ["r²SCAN+rVV10 single point with electric field gradients (12 atoms, 135 k-points): 15 s on 16 vCPUs (Intel Xeon)."]}}